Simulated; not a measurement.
{"property": "core-level binding energies and their shifts (XPS)", "surface": "α-cristobalite SiO₂(101) with 4.9 single silanols per nm²", "species": "C2H2 (acetylene), after a reaction on the surface. It has become C2H3O (with OH from the slab, bonded to the surface's Si). Within the slab 1 Si–O bond opened.", "structure_from": "r²SCAN+rVV10 in our DFT code relaxed it, after a search with a learned potential. That search was for the whole adsorbate and met this product on the way, so other products may lie lower, and the barrier to it wasn't calculated. In that functional it lies at -0.78 eV from the clean slab and the free adsorbate.", "series": ["Core levels of the products of the adsorption of the C2 hydrocarbons on α-cristobalite SiO₂(101) with 4.9 single silanols per nm², changing the order of the C–C bond", "Core levels of the products of the adsorption of C2H2 on hydroxylated crystalline oxides, changing the oxide", "Core levels of the products of the adsorption of C2H2 on hydroxylated SiO₂, changing its form and face", "Core levels of the products of the adsorption of C2H2 on the metals, nitrides and oxides that meet in selective deposition, changing the surface"], "slab": "The slab was cut from the bulk crystal, with two sheets of tetrahedra. Its lowest layers are held at the bulk's places, and their cut bonds are capped with H. Its top was annealed with the learned potential PET-MAD-S 1.6, and r²SCAN+rVV10 then chose among several forms. Here its cell has 64 O, 32 Si, 18 H and 2 C in all, on 1.63 nm², which makes 0.61 of the added species per nm².", "definition": "A binding energy is the energy that takes one electron out of that atom's core shell, with the other electrons relaxed and the nuclei held, as in the main line of an X-ray photoelectron spectrum (XPS). It counts from the clean face's vacuum level, with the substrate's own lines held where they are on the clean face, as spectra are aligned in practice. A measured spectrum counts from the sample's Fermi level, and so lies several eV lower, so it's the distances between the lines here, the substrate's included, that compare with one. A shift is this line less the other, so that a positive one is a higher binding energy. Its initial-state part is the change in the depth of the shell's Kohn–Sham level without a hole, and its final-state part is the rest, which is negative where the hole is better screened. Satellites, multiplets and vibrations are left out.", "method": "Plane-wave PAW DFT in VASP 6.6.1, in r²SCAN, HSE06 and PBEsol, all on that one structure, with a cutoff of 450 eV, real-space projectors, Gaussian smearing of 0.05 eV, the Γ point, and the Coulomb kernel cut off across the vacuum. The PAW files are O, Si_GW, H and C. Each energy is the difference of two self-consistent total energies, with and without the hole (ΔSCF). The hole is spherical and has no spin, and the rest of the core is frozen. The runs have no spin. The electron leaves the slab. Our own classical correction turns the thin slab, with a hole in every cell, into a thick solid with one hole. It treats the hole as a charge in a layered dielectric (after Komsa and Pasquarello, Phys. Rev. Lett. 110, 095505, 2013), whose permittivity is the slab's own answer to a field in r²SCAN. With a hole the bands' fillings are held, with few or no empty bands, so VASP's warnings of too few bands and of their order are expected. The energy is minimised until a step gains under 3 meV, or for at most 16 steps (twice, if those still gain over 30), in PBEsol from the ground state's orbitals, and then in each other functional from the last one's. That aims at the state which grows out of the ground state, though where the hole pulls an empty level down, electrons can drift into it. Charges are Bader's, from critic2, and count the hole's own. They're only a rough guide to a shift, since a hole makes its atom's basin swell, and the border between two atoms of one element moves easily. So a species' gain of Bader electrons overstates what the hole draws from the slab, most of all where its atom is bonded to the surface. A bond here is a distance within about 0.4 Å of the sum of two covalent radii.", "scale": "The calculation gives only differences, so each functional is made to match one measured line of each element, which no shift depends on: C 1s at 290.84 eV in CH4 gas (as given by Wang and Chong, 2025); Si 2p3/2 at 107.1 eV in SiH4 gas (our estimate from the 107.3 eV that Ozaki et al., 2016 give for Si 2p, which we take for the doublet's centre); O 1s at 539.9 eV in H2O gas (as given by Ozaki et al., 2016).", "known_errors": "Our lab check was on OH, water and small molecules on oxides, half of them on TiO₂. r²SCAN missed 14 measured shifts between two lines of one element in one sample by 0.30 eV on average, or 11% of their mean size (HSE06 by 0.31 eV and PBEsol by 0.29 eV), and by 1.1 at most, and had the right sign in 14 of the 14 of 0.2 eV or more. It missed 4 distances between lines of unlike elements by 0.34 eV on average, or 0.16% (HSE06 by 0.26 eV and PBEsol by 0.53 eV), and by 0.5 at most. That met our own marks. It had no case like this one, with such a species on this sort of substrate, so these values' errors may be larger. On the molecules by which we chose the PAW files, r²SCAN's shifts differed on average from those of all-electron PySCF, whose whole core relaxes, by 0.05 eV for C (1%; 10 molecules; 0.03 eV in the final-state part alone), 0.18 eV for Si (7%; 6 molecules; 0.11 eV in the final-state part alone) and 0.03 eV for O (2%; 8 molecules; 0.05 eV in the final-state part alone). In tests on a few insulators and semiconductors, a line moved by 0.03 eV on average and 0.16 at most with the holes twice as far apart, at the same coverage (21 holes, in PBEsol); by 0.03 eV on average and 0.10 at most with a thicker slab (9 holes, in PBEsol); by 0.01 eV on average and 0.08 at most with a finer k-mesh (15 holes, in PBEsol); by 0.03 eV on average and 0.13 at most with a cutoff of 600 eV and exact projectors (9 holes, in r²SCAN). Between our thin slabs of one compound, the distance of the substrate's own lines from each other varies by up to about 0.4 eV (0.7 in SrTiO₃). No shift of a surface species from a free molecule was checked against measurements, and such a one also has the error of the face's vacuum level. The lines are for this coverage, and include the field of the species in the other cells. In three PBEsol tests outside metals, a quarter of the coverage moved a line by 0.14 to 0.37 eV, or 14 to 27% of the species' change to the vacuum level. A line also depends on its structure: bonds 0.02 Å shorter moved one molecule's Hf 4f by 0.22 eV.", "substrate": {"about": "Its own lines are of a hole on one atom near the clean slab's middle, which is only 4 Å under its outermost atoms, moved by their initial-state shifts to the mean of that element's atoms there.", "binding_energy_eV": {"Si 2p3/2": {"r²SCAN": 108.64, "HSE06": 108.69, "PBEsol": 108.4}, "O 1s": {"r²SCAN": 537.97, "HSE06": 537.95, "PBEsol": 537.94}}, "electronic_permittivity_in_the_slab's_middle_in_r²SCAN": 2.2, "change_of_the_vacuum_level_from_the_clean_face's_in_r²SCAN_eV": -0.13}, "lines": [{"line": "C 1s", "atom": "C1", "which_is": "C in C2H2, bonded to H and C, and to Si of the surface", "atoms_like_it_with_itself": 1, "bond_lengths_ang": {"H": [1.09], "C": [1.34], "surface Si": [1.83]}, "height_over_the_clean_face's_outermost_heavy_atom_ang": 0.1, "binding_energy_eV": {"r²SCAN": 289.55, "HSE06": 289.63, "PBEsol": 289.65}, "shifts": [{"from": "free C2H2's C bonded to H and C", "eV": {"r²SCAN": -1.81, "HSE06": -1.77, "PBEsol": -1.82}, "initial-state_part_in_r²SCAN_eV": -0.1, "final-state_part_in_r²SCAN_eV": -1.71}], "in_r²SCAN": {"bader_charge_without_and_with_the_hole_e": [-0.51, -1.52], "species'_gain_of_bader_electrons_with_the_hole": 0.34, "correction_for_the_hole's_images_already_included_eV": 2.08}}, {"line": "C 1s", "atom": "C2", "which_is": "C in C2H2, bonded to H and C, and to O of the surface", "atoms_like_it_with_itself": 1, "bond_lengths_ang": {"H": [1.09], "C": [1.34], "surface O": [1.36]}, "height_over_the_clean_face's_outermost_heavy_atom_ang": 1.0, "binding_energy_eV": {"r²SCAN": 292.18, "HSE06": 292.28, "PBEsol": 292.12}, "shifts": [{"from": "free C2H2's C bonded to H and C", "eV": {"r²SCAN": 0.82, "HSE06": 0.88, "PBEsol": 0.65}, "initial-state_part_in_r²SCAN_eV": 2.32, "final-state_part_in_r²SCAN_eV": -1.5}], "in_r²SCAN": {"bader_charge_without_and_with_the_hole_e": [0.23, -0.56], "species'_gain_of_bader_electrons_with_the_hole": 0.73, "correction_for_the_hole's_images_already_included_eV": 2.1}}, {"line": "Si 2p3/2", "atom": "Si3", "which_is": "surface Si bonded to 3 O, and to C of the species", "atoms_like_it_with_itself": 1, "bond_lengths_ang": {"O": [1.62, 1.63, 1.63], "species C": [1.83]}, "height_over_the_clean_face's_outermost_heavy_atom_ang": -1.6, "binding_energy_eV": {"r²SCAN": 108.02, "HSE06": 108.08, "PBEsol": 107.83}, "shifts": [{"from": "the substrate's own line", "eV": {"r²SCAN": -0.62, "HSE06": -0.61, "PBEsol": -0.58}, "initial-state_part_in_r²SCAN_eV": -0.41, "final-state_part_in_r²SCAN_eV": -0.21}], "in_r²SCAN": {"bader_charge_without_and_with_the_hole_e": [3.14, 3.07], "correction_for_the_hole's_images_already_included_eV": 1.95}}, {"line": "O 1s", "atom": "O4", "which_is": "surface O bonded to H, and to C of the species", "atoms_like_it_with_itself": 1, "bond_lengths_ang": {"H": [0.98], "species C": [1.36]}, "hydrogen_bonds": ["donated to O, 1.81 Å from the H", "accepted from O, 1.83 Å from the H"], "height_over_the_clean_face's_outermost_heavy_atom_ang": 1.0, "binding_energy_eV": {"r²SCAN": 538.98, "HSE06": 538.98, "PBEsol": 538.98}, "shifts": [{"from": "the substrate's own line", "eV": {"r²SCAN": 1.01, "HSE06": 1.03, "PBEsol": 1.04}, "initial-state_part_in_r²SCAN_eV": 0.84, "final-state_part_in_r²SCAN_eV": 0.17}], "in_r²SCAN": {"bader_charge_without_and_with_the_hole_e": [-1.24, -0.76], "correction_for_the_hole's_images_already_included_eV": 2.1}}], "agreement_of_the_functionals": {"shifts_whose_sign_they_agree_on": 4, "shifts_whose_sign_they_disagree_on": 0, "their_mean_span": "0.09 eV, or 8% of the shifts' mean size"}, "clean_face's_top_atoms'_binding_energies_in_r²SCAN_eV": ["O bonded to H and Si, 0.3 Å deep: 538.52", "Si bonded to 4 O, 1.4 Å deep: 108.74", "O bonded to 2 Si, 1.3 Å deep: 538.13", "Si bonded to 4 O, 1.8 Å deep: 108.64", "O bonded to 2 Si, 1.9 Å deep: 538.04", "Si bonded to 4 O, 2.3 Å deep: 108.73", "O bonded to 2 Si, 2.9 Å deep: 537.98", "Si bonded to 4 O, 2.9 Å deep: 108.63"], "structure": {"about": "In Å, with z along the outward normal. The atoms with lines are numbered, and the rest of the species and the slab's nearest atoms follow.", "cell_ang": [[12.857, 0.0, 0.0], [-2.052, 12.692, 0.0], [0.0, 0.0, 21.0]], "atoms": ["C1 0.00 0.00 0.00", "C2 0.45 0.87 0.91", "Si3 0.33 -0.37 -1.76", "O4 1.51 1.70 0.84", "H -0.87 -0.56 0.35", "H -0.07 1.01 1.86", "H 2.25 1.31 0.32", "O 1.25 -1.70 -1.97", "O 1.02 0.83 -2.62", "O -1.11 -0.76 -2.40", "H 0.76 3.30 0.34", "O 3.89 0.70 -0.13", "O 0.16 3.96 -0.04", "Si -2.59 -0.12 -2.45", "Si 1.14 -3.25 -2.39", "Si 1.77 2.23 -2.91", "O 3.05 2.36 -1.92", "O -3.60 -0.89 -1.45", "O -2.42 1.44 -2.04", "H 4.07 -0.24 -0.02"]}, "run_times": ["the ground state of a slab in VASP, in PBEsol and then r²SCAN and then HSE06, with its answer to a field (116 atoms): 1,036 s on 16 vCPUs (AMD EPYC).", "a core hole of a slab in VASP, in PBEsol and then r²SCAN and then HSE06, 4 runs (116 atoms): 603 to 1,034 s each on 16 vCPUs (AMD EPYC)."]}